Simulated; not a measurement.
{"formula": "Cu2AgAu9", "space_group": "P4/mmm", "property": "relaxed structure and formation energy", "method": {"name": "r²SCAN", "program": "dft", "known_error": "On alloys and other crystals with few anions or none in our tests, it missed measured formation enthalpies by 0.05 eV per atom and volumes by 1.5% on average. Its competing phases and elements may have used any of our builds. Put on one zero, their energies agreed within 0.13 meV per atom in nine of ten, but about one magnetic run in fifty ended in another state."}, "notes": ["A learned potential took the relaxation's first steps, and DFT finished it. No distortion of lower symmetry was looked for, except any that an order of spins or orbitals brings, so the crystal may be unstable against one.", "The values with spin–orbit coupling rest on a further run, with no atom moved. All the others leave it out.", "The hull is built from a list of measured and predicted phases of these elements, in the same method. Most of those were relaxed by a learned potential and then loosely by DFT, which in a few left the potential's cell as it was.", "In our tests the cohesive energies of 22 transition metals missed by 0.4 eV per atom on average, and a compound carries its elements' errors in proportion.", "The states at the Fermi level are averaged over about 0.1 eV.", "A label such as Au1 counts that element's sites, in the structure's order.", "The formation energy is relative to fcc Cu, fcc Ag and fcc Au.", "Our list of phases has no other structure of this formula, so none was compared."], "values": {"formation_energy_eV_per_atom": -0.03, "energy_above_hull_meV_per_atom": 14, "cohesive_energy_eV_per_atom": 3.49, "band_gap_eV": 0.0, "states_at_fermi_level_per_eV_per_atom": 0.28, "unenhanced_sommerfeld_coefficient_mJ_per_K2_per_mol_of_atoms": 0.65, "density_g_per_cm3": 16.78, "volume_Å3_per_atom": 16.55, "magnetic_order": "none", "formation_energy_with_spin_orbit_eV_per_atom": -0.038, "band_gap_with_spin_orbit_eV": 0.0, "states_at_fermi_level_with_spin_orbit_per_eV_per_atom": 0.28, "dimensions_of_bonding": 3, "is_polar": false, "nearest_neighbours_Å": {"Cu–Au": 2.82, "Au–Au": 2.83, "Ag–Au": 2.86}, "neighbours": {"Cu": "12 Au (4 at 2.82, 4 at 2.83 and 4 at 2.86 Å) [cuboctahedron]", "Ag": "12 Au (4 at 2.86 and 8 at 2.93 Å) [cuboctahedron]", "Au1": "4 Ag at 2.86 Å and 8 Au at 2.93 Å [cuboctahedron]", "Au2": "8 Au (4 at 2.83 and 4 at 2.86 Å) and 4 Cu at 2.83 Å [cuboctahedron]", "Au3": "8 Au at 2.83 Å and 4 Cu at 2.86 Å [cuboctahedron]", "Au4": "2 Cu at 2.82 Å, 8 Au (2 at 2.83, 4 at 2.86 and 2 at 2.93 Å) and 2 Ag at 2.93 Å [cuboctahedron]"}, "shortest_distances_of_other_pairs_Å": {"Cu–Cu": 3.97}, "lowest_mixture_of_other_formulas": [{"formula": "CuAu2", "space_group": "I4/mmm", "share_of_atoms": 0.5, "formation_energy_eV_per_atom": -0.046, "structure_is_from": "Alexandria"}, {"formula": "AgAu8", "space_group": "I4/mmm", "share_of_atoms": 0.3, "formation_energy_eV_per_atom": -0.028, "structure_is_from": "Alexandria"}, {"formula": "AgAu3", "space_group": "Pm-3m", "share_of_atoms": 0.2, "formation_energy_eV_per_atom": -0.06, "structure_is_from": "the Materials Project"}], "energy_above_that_mixture_meV_per_atom": 14}, "structure": {"cell": {"a": 4.046, "c": 12.135}, "sites": [["Cu", "2g", 0, 0, 0.3365], ["Ag", "1a", 0, 0, 0], ["Au", "1c", 0.5, 0.5, 0], ["Au", "2e", 0, 0.5, 0.5], ["Au", "2h", 0.5, 0.5, 0.3372], ["Au", "4i", 0, 0.5, 0.1744]], "relaxed_in": "r²SCAN", "before_relaxation": {"source": "a calculated one from the Alexandria database", "space_group": "P4/mmm", "cell": {"a": 4.094, "c": 12.293}, "sites": [["Cu", "2g", 0, 0, 0.336], ["Ag", "1a", 0, 0, 0], ["Au", "1c", 0.5, 0.5, 0], ["Au", "2e", 0, 0.5, 0.5], ["Au", "2h", 0.5, 0.5, 0.337], ["Au", "4i", 0, 0.5, 0.1743]]}}, "notes_on_the_results": {"notes": ["No lower state came from starting with parallel spins."]}, "run_times": {"relaxation_and_ground_state": ["The learned potential PET-MAD, first guess at the structure, which DFT may not use (12 atoms): 19 s on 4 vCPUs (AMD EPYC).", "r²SCAN single point, 5 runs (12 atoms): from 14 s (50 k-points, spin-polarised) to 36 s (432 k-points) on 4 vCPUs (Intel Xeon), summing to 2.0 min.", "r²SCAN relaxation (12 atoms, 243 k-points, 5 steps): 6 s on 16 vCPUs (AMD EPYC).", "r²SCAN single point with band energies (12 atoms, 256 k-points, bands at 115 k-points): 18 s on 16 vCPUs (Intel Xeon).", "r²SCAN single point with density of states (12 atoms, 147 k-points, 1,176-point k-mesh for the density of states): 21 s on 16 vCPUs (Intel Xeon).", "r²SCAN+SOC single point with density of states (12 atoms, 147 k-points, 1,176-point k-mesh for the density of states): 38 s on 16 vCPUs (AMD EPYC).", "Together these used 31 vCPU-minutes."]}}